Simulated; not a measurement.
{"material": "amorphous Ba₀.₆La₀.₄O₁.₂ on InGaAs₂", "family": "amorphous insulators on silicon, germanium and other cubic channels", "design": {"channel": "InGaAs2", "host": "Ba", "guest": "La", "share": 0.4, "nitrogen": 0}, "what": "one cell of amorphous Ba₀.₆La₀.₄O₁.₂", "formula": "Ba24La16O48", "method": "Quenched from the melt with the learned potential PET-MAD, which also gave the vibrations, and relaxed with its cell in r²SCAN (our DFT code). The gap with vibrations is from one snapshot, so its difference from the gap at rest is noisy. A gap is at Γ. It passes over one filled level for every 20 anions, and up to as many empty ones that are spread over fewer than ten atoms. The optical permittivity is from r²SCAN in VASP.", "check_against_measurements": {"summary": "This method failed its check, against internal photoemission from one group on 12 channels and photoemission from seven groups on silicon. Between channels, a change in the insulator's conduction edge over the channel's valence edge was 0.68 eV off (root mean square), where 0.5 was allowed and predicting no change gives 0.70. A change of insulator was 0.69 eV off for electrons, against 0.64, and 0.87 for holes, against 0.92. Without silica, both were about twice as far off as predicting no change. Against internal photoemission, the conduction edges of insulators other than silica lay 0.5 eV too low on silicon, on average, and 0.5 eV too high on germanium. Barriers for holes were 0.7 eV too high on average, and Al₂O₃'s and HfO₂'s on silicon 0.9 to 2.3 eV too high. Nine of the alloy channels weren't compared, SiGe among them. The channel's gap, which the barrier for electrons subtracts, is unchecked, as are the density, the permittivity and the bonds.", "properties": {}}, "caveats": ["By our own rule, a cell is partly crystallised if its cations' strongest Bragg peak is over half a perfect crystal's. Glassy ones have 0.15 to 0.4 of it, and some lie between.", "The hybrid's gaps of these glasses can miss those of real films by about 2 eV either way. Silica's is 9.9 eV against a measured 8.9 (Afanas'ev and Stesmans, 2000)."], "quench_ps": 13.8, "partly_crystallised": false, "density_g_cm3": 4.915, "optical_permittivity_zz": 3.424, "gap_ev": {"r2scan": 2.62, "hse06": 3.438, "dielectric_dependent_pbe0": 4.485, "dielectric_dependent_pbe0_with_vibrations": 4.218}, "cations": {"Ba": {"anions_around": 4.792, "median_bond_angstrom": 2.644}, "La": {"anions_around": 5.562, "median_bond_angstrom": 2.427}}, "largest_force_left_ev_angstrom": 0.02, "structure_from_learned_potential": {"lattice_angstrom": [[13.003, 0.0, 0.0], [0.0, 13.003, 0.0], [0.0, 0.0, 13.003]], "sites_fractional": [["Ba", 0.879, 0.8721, 0.4503], ["O", 0.253, 0.7727, 0.5078], ["Ba", 0.7297, 0.9638, 0.199], ["Ba", 0.927, 0.3548, 0.7959], ["La", 0.3423, 0.6133, 0.8063], ["Ba", 0.2511, 0.6498, 0.3623], ["O", 0.0133, 0.7395, 0.7807], ["La", 0.1236, 0.7133, 0.6286], ["O", 0.8407, 0.0225, 0.5892], ["Ba", 0.4594, 0.1259, 0.9609], ["La", 0.7596, 0.6787, 0.2662], ["O", 0.4806, 0.6802, 0.6842], ["Ba", 0.1787, 0.9633, 0.4683], ["O", 0.8039, 0.5683, 0.1269], ["O", 0.8178, 0.8054, 0.1374], ["O", 0.8814, 0.0302, 0.3142], ["La", 0.2927, 0.3431, 0.7894], ["O", 0.7389, 0.71, 0.8734], ["La", 0.3219, 0.9422, 0.1904], ["Ba", 0.653, 0.893, 0.9066], ["O", 0.0488, 0.8657, 0.5754], ["Ba", 0.3734, 0.8736, 0.8685], ["O", 0.9113, 0.5285, 0.9039], ["O", 0.5003, 0.004, 0.8173], ["O", 0.113, 0.2904, 0.7821], ["La", 0.5026, 0.7815, 0.3337], ["La", 0.3834, 0.8234, 0.6105], ["Ba", 0.8968, 0.172, 0.4705], ["La", 0.9417, 0.5573, 0.4389], ["La", 0.9243, 0.9105, 0.7083], ["O", 0.031, 0.0289, 0.8256], ["La", 0.8572, 0.6854, 0.0093], ["Ba", 0.1079, 0.405, 0.585], ["O", 0.0328, 0.7319, 0.0313], ["O", 0.2985, 0.2462, 0.6508], ["La", 0.7568, 0.4309, 0.5577], ["Ba", 0.1178, 0.1812, 0.9491], ["O", 0.6292, 0.4466, 0.9117], ["Ba", 0.7865, 0.4113, 0.0217], ["O", 0.7652, 0.3004, 0.6916], ["O", 0.4765, 0.7126, 0.9201], ["O", 0.3402, 0.7733, 0.227], ["O", 0.2249, 0.5108, 0.7088], ["O", 0.5684, 0.1129, 0.5791], ["O", 0.1147, 0.5736, 0.4867], ["O", 0.3099, 0.9889, 0.6347], ["O", 0.5784, 0.4056, 0.5655], ["Ba", 0.1399, 0.1198, 0.6703], ["Ba", 0.7131, 0.1073, 0.7048], ["O", 0.3001, 0.2454, 0.9435], ["La", 0.5958, 0.3633, 0.7486], ["O", 0.8277, 0.7699, 0.6257], ["O", 0.0755, 0.1373, 0.4899], ["O", 0.8019, 0.9715, 0.8235], ["La", 0.863, 0.636, 0.7404], ["La", 0.5979, 0.6106, 0.8314], ["O", 0.4477, 0.4678, 0.7761], ["O", 0.5819, 0.6633, 0.2317], ["Ba", 0.5527, 0.4896, 0.3198], ["O", 0.9346, 0.5169, 0.6275], ["O", 0.3005, 0.9682, 0.0162], ["Ba", 0.0991, 0.5905, 0.9156], ["O", 0.4878, 0.2388, 0.8075], ["O", 0.9041, 0.3804, 0.4539], ["O", 0.4544, 0.4632, 0.168], ["O", 0.1631, 0.9626, 0.2694], ["O", 0.7037, 0.5521, 0.6937], ["O", 0.9355, 0.7061, 0.3364], ["O", 0.7506, 0.5725, 0.4299], ["Ba", 0.0117, 0.8282, 0.1971], ["Ba", 0.6007, 0.0094, 0.4305], ["O", 0.0048, 0.014, 0.0669], ["O", 0.4367, 0.619, 0.4118], ["Ba", 0.1068, 0.8884, 0.9337], ["Ba", 0.6551, 0.7096, 0.5555], ["Ba", 0.4239, 0.6443, 0.1], ["La", 0.4299, 0.1172, 0.6749], ["Ba", 0.4314, 0.3999, 0.999], ["O", 0.4853, 0.957, 0.2666], ["O", 0.295, 0.54, 0.9583], ["O", 0.6932, 0.8264, 0.3613], ["O", 0.9102, 0.2461, 0.9585], ["Ba", 0.4217, 0.51, 0.5752], ["O", 0.7091, 0.0404, 0.0234], ["O", 0.2537, 0.7616, 0.7481], ["La", 0.8733, 0.0725, 0.9578], ["Ba", 0.0349, 0.1027, 0.2385], ["O", 0.515, 0.8558, 0.5024]]}, "structure_after_r2scan": {"lattice_angstrom": [[12.871, 0.268, -0.301], [0.268, 12.698, 0.761], [-0.301, 0.761, 13.053]], "sites_fractional": [["Ba", 0.8676, 0.8741, 0.4342], ["O", 0.2531, 0.7846, 0.5128], ["Ba", 0.7204, 0.9692, 0.1764], ["Ba", 0.9427, 0.3438, 0.8176], ["La", 0.3494, 0.6198, 0.8169], ["Ba", 0.2505, 0.6679, 0.3735], ["O", 0.0121, 0.7345, 0.7807], ["La", 0.1272, 0.7138, 0.6333], ["O", 0.8136, 0.0287, 0.5624], ["Ba", 0.4976, 0.1124, 0.9543], ["La", 0.7549, 0.6758, 0.2583], ["O", 0.4819, 0.6873, 0.6898], ["Ba", 0.1651, 0.9812, 0.454], ["O", 0.8151, 0.5528, 0.1421], ["O", 0.8033, 0.7991, 0.1145], ["O", 0.8586, 0.0505, 0.2921], ["La", 0.3106, 0.3422, 0.8083], ["O", 0.7472, 0.6982, 0.8742], ["La", 0.3076, 0.96, 0.1678], ["Ba", 0.6594, 0.8775, 0.9111], ["O", 0.0384, 0.8724, 0.5629], ["Ba", 0.3682, 0.8956, 0.8506], ["O", 0.9198, 0.5101, 0.9207], ["O", 0.5133, 0.0082, 0.7983], ["O", 0.1322, 0.2777, 0.7974], ["La", 0.5022, 0.793, 0.3205], ["La", 0.3897, 0.8384, 0.604], ["Ba", 0.8971, 0.1793, 0.4494], ["La", 0.9426, 0.5598, 0.4508], ["La", 0.9116, 0.9105, 0.6888], ["O", 0.0148, 0.0235, 0.8093], ["La", 0.8711, 0.6684, 0.0166], ["Ba", 0.1202, 0.3978, 0.6024], ["O", 0.0474, 0.7076, 0.0391], ["O", 0.303, 0.2961, 0.6416], ["La", 0.7654, 0.4247, 0.5794], ["Ba", 0.1507, 0.1486, 0.9619], ["O", 0.637, 0.4317, 0.9386], ["Ba", 0.8042, 0.3925, 0.0462], ["O", 0.7748, 0.2838, 0.7285], ["O", 0.4793, 0.7191, 0.922], ["O", 0.3312, 0.7875, 0.2217], ["O", 0.2164, 0.5268, 0.7374], ["O", 0.5453, 0.1262, 0.5426], ["O", 0.1193, 0.581, 0.4994], ["O", 0.3124, 0.0057, 0.6415], ["O", 0.5847, 0.4029, 0.5882], ["Ba", 0.1422, 0.1133, 0.6823], ["Ba", 0.6928, 0.1049, 0.6846], ["O", 0.3252, 0.2354, 0.9681], ["La", 0.6101, 0.3612, 0.7765], ["O", 0.8209, 0.7679, 0.6171], ["O", 0.0751, 0.1454, 0.5067], ["O", 0.7953, 0.9604, 0.8082], ["La", 0.8636, 0.6298, 0.7472], ["La", 0.6023, 0.6071, 0.8446], ["O", 0.4544, 0.4688, 0.7918], ["O", 0.5761, 0.665, 0.233], ["Ba", 0.5553, 0.4872, 0.3472], ["O", 0.9304, 0.5083, 0.6411], ["O", 0.2698, 0.9698, 0.9902], ["Ba", 0.1121, 0.5627, 0.9243], ["O", 0.4826, 0.2396, 0.7975], ["O", 0.9008, 0.3802, 0.4705], ["O", 0.4535, 0.4601, 0.1953], ["O", 0.1538, 0.9878, 0.2496], ["O", 0.7038, 0.5427, 0.7125], ["O", 0.9276, 0.7127, 0.3337], ["O", 0.7498, 0.5728, 0.4399], ["Ba", 0.018, 0.8226, 0.185], ["Ba", 0.5973, 0.0258, 0.4095], ["O", 0.9824, 0.9846, 0.0514], ["O", 0.4414, 0.6261, 0.4223], ["Ba", 0.1023, 0.8595, 0.9108], ["Ba", 0.6463, 0.7018, 0.5513], ["Ba", 0.4139, 0.6468, 0.1067], ["La", 0.4253, 0.1444, 0.654], ["Ba", 0.4451, 0.3855, 0.0386], ["O", 0.4822, 0.9724, 0.2256], ["O", 0.3099, 0.5322, 0.9747], ["O", 0.6868, 0.8295, 0.3414], ["O", 0.9392, 0.2263, 0.9942], ["Ba", 0.4153, 0.5029, 0.59], ["O", 0.7004, 0.0576, 0.9909], ["O", 0.2517, 0.7739, 0.7523], ["La", 0.8725, 0.0692, 0.9259], ["Ba", 0.9966, 0.1151, 0.1827], ["O", 0.5082, 0.868, 0.4824]]}, "run_times": ["r²SCAN and HSE06 on the channel's crystal in our DFT code (8 atoms): 279 s on 16 vCPUs (AMD EPYC).", "melt, quench and vibrations of the glass with PET-MAD, 6 runs (88 atoms): 822 to 1,468 s each on 4 vCPUs (AMD EPYC, Intel Xeon).", "r²SCAN relaxation of the glass in our DFT code, 6 runs (88 atoms): 167 to 626 s each on 16 vCPUs (AMD EPYC, Intel Xeon).", "levels of the glass in our DFT code, once with HSE06 and twice with dielectric-dependent PBE0, 6 runs (88 atoms): 311 to 459 s each on 16 vCPUs (AMD EPYC, Intel Xeon).", "melt and quench of the insulator on the channel with PET-MAD, 10 runs (221 atoms): 669 to 2,112 s each on 16 vCPUs (AMD EPYC, Intel Xeon).", "r²SCAN relaxation of the stack in our DFT code, 10 runs (221 atoms): 348 to 689 s each on 16 vCPUs (AMD EPYC, Intel Xeon)."]}